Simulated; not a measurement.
{"formula": "C6H18N4O6", "space_group": "P2_1/c", "property": "band gap", "method": {"name": "HSE06, without phonons or spin–orbit coupling, but for the values that name the coupling", "program": "dft", "known_error": "In our tests on crystals of molecules or rare-gas atoms, HSE06's gap was 2 to 4.6 eV narrower than our G₀W₀'s and 3.8 narrower than one measured band gap, though 0.3 above one edge of absorption."}, "notes": ["The nitrate ion also absorbs light near 4.1 eV, by an excitation within the ion, which a band gap leaves out (in water at 303 nm: Holliman et al., 2017, Sci. Rep. 7, 11105).", "HSE06's band edges were sought on its k-mesh, at points where the ground state's bands lie at or near their edges, and where its own levels pointed to a narrower gap. So a place that symmetry doesn't fix is usually taken from those bands, and is only rough.", "Coordinates of k are in the reciprocal axes of the conventional cell."], "caution": "The crystal's structure or ground state is in some doubt; see the notes after the results.", "values": {"band_gap_eV": 5.67, "gap_type": "indirect, but nearly direct", "valence_top_at": "near k = (0.22, 0, −0.16)", "conduction_bottom_at": "Γ", "least_direct_gap_eV": 5.69, "least_direct_gap_at": "Γ", "band_gap_with_spin_orbit_eV": 5.67}, "structure": {"cell": {"a": 5.848, "b": 11.282, "c": 10.137, "beta": 124.9}, "sites": [["C", "4e", 0.121, 0.0149, 0.494], ["C", "4e", 0.1529, 0.4996, 0.3144], ["C", "4e", 0.0944, 0.5417, 0.8488], ["H", "4e", 0.0456, 0.146, 0.166], ["H", "4e", 0.1426, 0.1115, 0.4929], ["H", "4e", 0.1624, 0.049, 0.9104], ["H", "4e", 0.0731, 0.6375, 0.8532], ["H", "4e", 0.134, 0.6792, 0.2551], ["H", "4e", 0.3035, 0.6575, 0.4494], ["H", "4e", 0.3495, 0.0133, 0.8274], ["H", "4e", 0.3163, -0.016, 0.6021], ["H", "4e", 0.2854, -0.0274, 0.3551], ["O", "4e", 0.2521, 0.7295, 0.6532], ["O", "4e", 0.3764, 0.1665, 0.1807], ["O", "4e", 0.4136, 0.2412, 0.8801], ["N", "4e", 0.1332, 0.6282, 0.3395], ["N", "4e", 0.5126, 0.232, 0.3021]], "relaxed_in": "r²SCAN+rVV10", "starting_structure": "a measured one from the Crystallography Open Database"}, "ground_state": {"method": "r²SCAN+rVV10", "program": "dft", "energy_above_hull_meV_per_atom": 338, "band_gap_eV": 4.16, "magnetic_order": "none"}, "notes_on_the_results": {"notes": ["At their nearest, the two edges' k-points lie 0.24 Å⁻¹ apart.", "Spin–orbit coupling doesn't change the gap in r²SCAN on this structure, and so is taken not to change HSE06's.", "The remaining notes are on the crystal's structure and ground state.", "Its volume ends 8% smaller and its cell's a ends 7% shorter than in the measured structure from which it began. The calculation leaves out thermal and zero-point expansion."]}, "run_times": {"this_property": ["HSE06 single point with band energies (68 atoms, 12 k-points, bands at 7 k-points): 27 s on 16 vCPUs (AMD EPYC).", "r²SCAN single point, 2 runs (68 atoms): 8 s (16 k-points) and 13 s (84 k-points) on 16 vCPUs (AMD EPYC).", "r²SCAN single point with band energies, 2 runs (68 atoms, 16 k-points): 9 s (bands at 15 k-points) and 20 s (bands at 57 k-points) on 16 vCPUs (AMD EPYC).", "r²SCAN+SOC single point with band energies (68 atoms, 16 k-points, with a search for the band edges over many further k-points): 26 s on 16 vCPUs (AMD EPYC).", "Together these used 27 vCPU-minutes.", "Of these, the runs added for a study of the band edges with spin–orbit coupling (methods run: r²SCAN, r²SCAN+SOC) used 20 vCPU-minutes.", "A calculation may also rest on runs that weren't added for it."]}}